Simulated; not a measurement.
{"formula": "SrTeSe3", "space_group": "Pnma", "property": "orbital make-up of the electronic states", "method": {"name": "r²SCAN+rVV10, with Löwdin's projections of the states", "program": "our DFT code", "known_error": "In our tests on 61 crystals, our DFT code and VASP agreed within 0.05 eV on a centre and 1 point on a share nine times in ten, but another choice of orbitals often changes a share by 10 to 60% of itself, and typically moves a centre by 0.1 eV, or by 0.3 for an early metal's d and 0.7 for a metal's p."}, "notes": ["Our DFT code projects the states on free atoms' orbitals, made orthogonal by Löwdin's method, and our own script averages over energy, so counts and shares are approximate.", "A shell's centre is the mean energy of the middle 80% of its filled states, over all its element's atoms, and its marks are the means around their 10% and 90% points. Its count includes its share of the bonds, so a formally empty shell has one too.", "Energies are from the valence-band top, and states are counted down to −17 eV. A shell may have gaps between its marks, so its centre is a mean and needn't be a level. Weight in a distant band can pull a mark far out, and the centre too.", "The shares of the highest filled and the lowest empty state are means over any states that are degenerate with them. Those within 0.3 eV can differ, since a flatter band nearby can outweigh that state.", "The rest of the states lies in shells that aren't named, such as most elements' outer s, or in no orbital, as between the atoms. Most metals' empty p shells aren't projected on, so their neighbours' counts and shares take in part of that weight.", "The empty d shell of Sr is projected on for the shares, and not for the counts.", "The d shell of Sr is wide enough to take in part of the neighbours' states, so its weight in the filled states can be too high.", "These states are calculated without spin–orbit coupling, which would split Se 4p and Te 5p.", "The remaining notes are on the crystal's structure and ground state.", "The gap in r²SCAN+rVV10 is typically 20 to 30% too narrow, by our tests."], "caution": "The crystal's structure or ground state is in some doubt; see the notes after the results.", "structure": {"cell": {"a": 7.553, "b": 7.245, "c": 10.778}, "sites": [["Sr", "4c", 0.2337, 0.25, 0.0911], ["Te", "4c", 0.4565, 0.25, 0.7591], ["Se", "4c", 0.1126, 0.25, 0.5356], ["Se", "8d", 0.1211, 0.5161, 0.8436]], "relaxed_in": "r²SCAN+rVV10", "starting_structure": "a calculated one from the Open Quantum Materials Database"}, "values": {"filled_shells": {"Te 5s": {"electrons_per_atom": 1.8, "centre_eV": -11.86, "lower_mark_eV": -14.8, "upper_mark_eV": -5.2}, "Te 5p": {"electrons_per_atom": 3.3, "centre_eV": null, "lower_mark_eV": null, "upper_mark_eV": -1.9}, "Se 4p": {"electrons_per_atom": 4.8, "centre_eV": -2.12, "lower_mark_eV": -4.9, "upper_mark_eV": -0.6}}, "shares_within_0.3_eV_of_the_valence_band_top_percent": {"Se 4p": 87, "Te 5p": 5, "Sr 4d": 3, "Te 5s": 3, "the rest": 3}, "shares_within_0.3_eV_of_the_conduction_band_bottom_percent": {"Te 5p": 42, "Se 4p": 34, "Sr 4d": 10, "Te 5s": 4, "the rest": 11}, "shares_of_the_highest_filled_state_percent": {"Se 4p": 97, "Te 5p": 1, "the rest": 2}, "shares_of_the_lowest_empty_state_percent": {"Te 5p": 40, "Se 4p": 36, "Te 5s": 8, "Sr 4d": 8, "the rest": 8}}, "ground_state": {"method": "r²SCAN+rVV10", "program": "our DFT code", "energy_above_hull_meV_per_atom": 63, "magnetic_order": "none"}, "notes_on_the_results": {"notes": ["Part of Te 5p lies far down, among the s bands, which pull its lower mark down to −10.7 eV, and can pull its centre too, which comes out at −4.67 eV, so neither is given as a value.", "The remaining notes are on the crystal's structure and ground state.", "The crystal lies 63 meV per atom above another structure of this formula, one built by analogy with a form of SrBiSe₃, in space group P2_12_12_1."]}, "run_times": {"this_property": ["Our DFT code, r²SCAN+rVV10 single point with density of states, 2 runs (20 atoms, 48 k-points, 384-point k-mesh for the density of states): 1.9 min each on 16 vCPUs (Intel Xeon).", "Of these, the runs added for the analysis of the shells (methods run: r²SCAN+rVV10) used 31 vCPU-minutes.", "Of these, the runs added for the analysis of the band edges (methods run: r²SCAN+rVV10) used 30 vCPU-minutes.", "A calculation may also rest on runs that weren't added for it."]}}